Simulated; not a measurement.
{"formula": "KOsONBr5", "space_group": "P-1", "property": "orbital make-up of the electronic states", "method": {"name": "r²SCAN+rVV10, with Löwdin's projections of the states", "program": "our DFT code", "known_error": "In our tests on 61 crystals, our DFT code and VASP agreed within 0.05 eV on a centre and 1 point on a share nine times in ten, but another choice of orbitals often changes a share by 10 to 60% of itself, and typically moves a centre by 0.1 eV, or by 0.3 for an early metal's d and 0.7 for a metal's p."}, "notes": ["Our DFT code projects the states on free atoms' orbitals, made orthogonal by Löwdin's method, and our own script averages over energy, so counts and shares are approximate.", "A shell's centre is the mean energy of the middle 80% of its filled states, over all its element's atoms, and its marks are the means around their 10% and 90% points. Its count includes its share of the bonds, so a formally empty shell has one too.", "What a shell has below the lowest energy that is counted, as in the 2s bands of N, O and F, is left out, so its count can be short.", "Energies are from the valence-band top, and states are counted down to −12 eV, or −17 for K 3p. A shell may have gaps between its marks, so its centre is a mean and needn't be a level. Weight in a distant band can pull a mark far out, and the centre too.", "The shares of the highest filled and the lowest empty state are means over any states that are degenerate with them. Those within 0.3 eV can differ, since a flatter band nearby can outweigh that state.", "The rest of the states lies in shells that aren't named, such as most elements' outer s, or in no orbital, as between the atoms. Most metals' empty p shells aren't projected on, so their neighbours' counts and shares take in part of that weight.", "These states are calculated without spin–orbit coupling, which would split Br 4p and Os 5d.", "The remaining notes are on the crystal's structure and ground state.", "Without a U, the gap in r²SCAN+rVV10 of a compound with moments on an open d shell can be several times too narrow.", "The magnetic orders were compared without spin–orbit coupling, which is strong on Os, and can change which is lowest.", "r²SCAN+rVV10 can choose the wrong magnetic order, or give one to a crystal that really has none."], "structure": {"cell": {"a": 6.925, "b": 7.247, "c": 10.77, "alpha": 87.92, "beta": 76, "gamma": 81.52}, "sites": [["K", "2i", 0.2355, 0.2372, 0.0185], ["Os", "2i", 0.1402, 0.7304, 0.2629], ["O", "2i", 0.0133, 0.2117, 0.4651], ["N", "2i", 0.0487, 0.7617, 0.4277], ["Br", "2i", 0.0915, 0.9868, 0.7806], ["Br", "2i", 0.1247, 0.4627, 0.7529], ["Br", "2i", 0.2696, 0.6983, 0.0234], ["Br", "2i", 0.371, 0.4426, 0.2871], ["Br", "2i", 0.4097, 0.9282, 0.2546]], "relaxed_in": "r²SCAN+rVV10", "starting_structure": "a calculated one from the Open Quantum Materials Database"}, "values": {"filled_shells": {"K 3p": {"electrons_per_atom": 6.0, "centre_eV": -12.22, "lower_mark_eV": -12.3, "upper_mark_eV": -12.2}, "Os 5d": {"electrons_per_atom": 5.9, "centre_eV": -3.22, "lower_mark_eV": -5.5, "upper_mark_eV": -0.6}, "O 2p": {"electrons_per_atom": 3.9, "centre_eV": -6.92, "lower_mark_eV": -9.0, "upper_mark_eV": -1.7}, "N 2p": {"electrons_per_atom": 2.6, "centre_eV": -7.92, "lower_mark_eV": -8.8, "upper_mark_eV": -3.3}, "Br 4p": {"electrons_per_atom": 5.3, "centre_eV": -1.64, "lower_mark_eV": -3.9, "upper_mark_eV": -0.3}}, "shares_within_0.3_eV_of_the_valence_band_top_percent": {"Br 4p": 86, "Os 5d": 11, "O 2p": 1, "N 2p": 1, "the rest": 1}, "shares_within_0.3_eV_of_the_conduction_band_bottom_percent": {"Os 5d": 55, "Br 4p": 43, "the rest": 2}, "shares_of_the_highest_filled_state_percent": {"Br 4p": 75, "Os 5d": 23, "O 2p": 1, "the rest": 1}, "shares_of_the_lowest_empty_state_percent": {"Os 5d": 59, "Br 4p": 38, "the rest": 2}}, "ground_state": {"method": "r²SCAN+rVV10", "program": "our DFT code", "energy_above_hull_meV_per_atom": 34, "magnetic_order": "antiferromagnetic"}, "notes_on_the_results": {"notes": ["The highest energy at which K 3p holds most of the states is −12.12 eV, and the next band begins 3.10 eV above that.", "The remaining notes are on the crystal's structure and ground state.", "The crystal's relaxation began in space group P2_1/m with 18 atoms in the primitive cell, and didn't keep that symmetry."]}, "run_times": {"this_property": ["Our DFT code, r²SCAN+rVV10 single point with density of states (36 atoms, 36 k-points, 6×6×6 k-mesh for the density of states, spin-polarised): 2.9 min on 16 vCPUs (AMD EPYC)."]}}